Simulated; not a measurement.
{"formula": "BaY2Se4", "space_group": "Pnma", "property": "lattice thermal conductivity", "of": {"temperature_K": 600}, "method": {"name": "the phonons' Boltzmann equation with three-phonon, four-phonon and isotope scattering, and wave-like tunnelling between branches, on forces from r²SCAN+rVV10", "program": "The DFT code, phono3py 4.13 and FourPhonon 1.3, with our own scripts for the force constants", "known_error": "In our test of r²SCAN near 300 K on 44 crystals that are bonded in three dimensions, it lay typically 13% above single crystals' measured values and 50% above polycrystals', and one in ten was off by a factor of 2."}, "notes": ["The crystal is taken as perfectly ordered, and any mixing of its elements on one kind of site, as in a solid solution, would usually lower the conductivity, and greatly if their masses differ widely.", "The conductivity is a mean over directions, for the perfect lattice as it is at 0 K, whether or not that survives to this temperature.", "The force constants were fitted to the forces in 50 randomly displaced supercells, with Born charges found by perturbation theory with r²SCAN.", "The strongest bonds set the cubic forces' share, which says little of a loosely held atom.", "The carriers' medians are weighted by the heat that each mode carries, and that of the free path needn't be the product of the other two. These medians follow whichever modes still carry the heat, so more scattering can raise them.", "The carriers' speed along a direction is only its part that way, and the figures that name no direction are of the mean.", "Branches are counted from the lowest at each wavevector.", "The phonons' mesh has 195 wavevectors, and a listed mode's share of the heat is that of all its equivalent wavevectors together. The modes nearest Γ also stand for the longer waves that the mesh misses, so their shares, and those of the lowest frequencies, depend on the mesh.", "Tunnelling between branches is in the conductivity, and is left out of the shares of the heat and of the medians.", "An element's sites are numbered in the order in which the structure lists them.", "Wavevectors q are in the reciprocal axes of the conventional cell.", "The remaining notes are on the crystal's structure and ground state.", "The gap in r²SCAN+rVV10 is typically 20 to 30% too narrow, by our tests."], "structure": {"cell": {"a": 12.729, "b": 4.182, "c": 15.1}, "sites": [["Ba", "4c", 0.2408, 0.25, 0.1645], ["Y", "4c", 0.0648, 0.25, 0.3915], ["Y", "4c", 0.0795, 0.25, 0.9003], ["Se", "4c", 0.0855, 0.25, 0.5773], ["Se", "4c", 0.2935, 0.25, 0.8363], ["Se", "4c", 0.3733, 0.25, 0.5253], ["Se", "4c", 0.4762, 0.25, 0.2832]], "relaxed_in": "r²SCAN+rVV10", "starting_structure": "a calculated one from the Materials Project"}, "values": {"conductivity_W_per_m_K": 1.4, "conductivity_by_axis_W_per_m_K": {"a": 1.0, "b": 2.0, "c": 1.1}, "isotopically_pure_conductivity_W_per_m_K": 1.4, "conductivity_in_100_nm_grains_W_per_m_K": 1.2, "conductivity_by_axis_within_one_100_nm_grain_W_per_m_K": {"a": 0.87, "b": 1.8, "c": 0.92}, "frequency_below_which_heat_is_carried_in_100_nm_grains_cm-1": {"50%": 51, "90%": 122}, "percent_of_heat_by_the_lowest_three_branches_in_100_nm_grains": 39, "lattice_thermal_diffusivity_mm2_per_s": 0.96, "isochoric_heat_capacity_MJ_per_m3_K": 1.43, "heat_carriers": {"median_free_path_nm": 12, "median_speed_km_per_s": 2.0, "median_lifetime_ps": 5.3, "percent_of_heat_capacity_that_carries_half_the_heat": 1.4}, "heat_carriers_along_the_best_direction": {"median_speed_km_per_s": 1.4, "median_lifetime_ps": 4.2, "percent_of_heat_capacity_that_carries_half_the_heat": 1.8}, "heat_carriers_along_the_worst_direction": {"median_speed_km_per_s": 1.4, "median_lifetime_ps": 6.7, "percent_of_heat_capacity_that_carries_half_the_heat": 0.54}, "frequency_below_which_heat_is_carried_cm-1": {"50%": 46, "90%": 112}, "percent_of_heat_by_frequency_cm-1": {"0 to 40": 43, "40 to 60": 23, "60 to 80": 14, "80 to 100": 7, "100 to 120": 5, "120 to 140": 3, "140 to 160": 1, "over 160": 5}, "percent_of_heat_by_branch": {"1": 16, "2": 17, "3": 13, "4": 8, "5": 6, "6": 3, "7 to 84": 37}, "modes_that_carry_the_most_heat": [{"branch": 3, "at": "q = (0, 1/13, 0)", "equivalent_wavevectors": 2, "frequency_cm-1": 27, "speed_km_per_s": 4.3, "lifetime_ps": 27, "percent_of_heat": 4.4}, {"branch": 3, "at": "q = (1/5, 1/13, 0)", "equivalent_wavevectors": 4, "frequency_cm-1": 34, "speed_km_per_s": 4.1, "lifetime_ps": 10, "percent_of_heat": 2.4}, {"branch": 2, "at": "q = (0, 1/13, 1/3)", "equivalent_wavevectors": 4, "frequency_cm-1": 22, "speed_km_per_s": 2.2, "lifetime_ps": 29, "percent_of_heat": 2.4}, {"branch": 2, "at": "q = (1/5, 1/13, 1/3)", "equivalent_wavevectors": 8, "frequency_cm-1": 25, "speed_km_per_s": 2.3, "lifetime_ps": 15, "percent_of_heat": 2.2}, {"branch": 4, "at": "q = (1/5, 0, 1/3)", "equivalent_wavevectors": 4, "frequency_cm-1": 38, "speed_km_per_s": 3.5, "lifetime_ps": 10, "percent_of_heat": 2.2}, {"branch": 5, "at": "q = (0, 1/13, 1/3)", "equivalent_wavevectors": 4, "frequency_cm-1": 43, "speed_km_per_s": 4.2, "lifetime_ps": 6.8, "percent_of_heat": 1.9}, {"branch": 5, "at": "q = (1/5, 1/13, 1/3)", "equivalent_wavevectors": 8, "frequency_cm-1": 46, "speed_km_per_s": 3.1, "lifetime_ps": 6.2, "percent_of_heat": 1.7}, {"branch": 1, "at": "q = (1/5, 1/13, 1/3)", "equivalent_wavevectors": 8, "frequency_cm-1": 25, "speed_km_per_s": 2.1, "lifetime_ps": 12, "percent_of_heat": 1.5}], "heat_capacity_weighted_anharmonic_linewidth_percent_of_frequency": 2.7, "cubic_forces_at_classical_thermal_displacements_percent_of_harmonic": 26, "four_phonon_percent_of_heat_carrying_phonons_scattering": 12, "tunnelling_percent_of_conductivity": 20}, "ground_state": {"method": "r²SCAN+rVV10", "program": "dft", "energy_above_hull_meV_per_atom": 0, "magnetic_order": "none"}, "notes_on_the_results": {"notes": ["The conductivity would be 14% higher without four-phonon scattering, and 1% lower in the relaxation-time approximation.", "Our own correction for the longest sound waves, which phono3py's mesh samples poorly, gives 10% of the conductivity.", "The grains' walls are taken to scatter every phonon. The conductivity in grains includes 0.27 W/(m K) of tunnelling, which was calculated again with the walls' scattering added to the modes' widths. The values by axis within one grain include tunnelling.", "Tunnelling isn't calculated again for the mean values without four-phonon scattering and with one isotope of each element, but is held at 0.27 W/(m K).", "By the fitted force constants, the lowest optical mode at Γ is 39 cm⁻¹, moving the atoms mostly along a, with 48% of its kinetic energy on Se (18% on Se4 and 12% on Se2), 30% on Y (20% on Y1 and 10% on Y2) and 22% on Ba; and the lowest mode of the waves that double the cell, at q = (0, 0, 1/2), is 22 cm⁻¹, moving the atoms mostly along a, with 50% of its kinetic energy on Se (13% on Se4 and 13% on Se1), 28% on Y (16% on Y1 and 13% on Y2) and 22% on Ba. Under 40 cm⁻¹ the fit can be off by tens of cm⁻¹, and can hide a weak instability. A mode can be low because its atoms are heavy, so these shares needn't show which atom is held most loosely.", "A separate calculation of its harmonic spectrum, by frozen waves, found no imaginary mode at its own wavevectors."]}, "run_times": {"this_property": ["Drawing of randomly displaced supercells: 2 s on 4 vCPUs (AMD EPYC).", "r²SCAN+rVV10 single point, 54 runs: from 19 s (84 atoms, 4 k-points) to 1.9 min (140 atoms, 2×2×2 k-mesh) on 16 vCPUs (AMD EPYC), summing to 37 min.", "r²SCAN DFPT permittivity and Born charges with their ground state (28 atoms, 24 k-points, further k-points of its own for the field's response): 1.7 min on 16 vCPUs (AMD EPYC).", "phono3py and FourPhonon, phonon Boltzmann transport with three-phonon scattering and randomly sampled four-phonon processes, after a fit of force constants to given forces (28 atoms, 195 three-phonon q-points): 6.9 min on 16 vCPUs (AMD EPYC).", "Together these used 12 vCPU-hours."]}}